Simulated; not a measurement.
{"formula": "MnGa2I2Cl6", "space_group": "C2/m", "property": "effective masses", "method": {"name": "r²SCAN+U+rVV10 without spin–orbit coupling or phonons, as the bare bands' conductivity masses, averaged over each edge's carriers at 300 K", "program": "The DFT code and BoltzTraP2 26.3.1"}, "notes": ["A carrier's mass is the harmonic mean over directions.", "The distance to the next band is the least at one k-point, among the states within 0.1 eV of the edge.", "A density-of-states mass is that of one band with both spins which would hold as many carriers.", "Spin–orbit coupling on its heavy atoms can change the masses markedly.", "The moments are held in their order, which a real crystal may have lost at 300 K. Another order, even of nearly the same energy, can halve or double a heavy mass.", "These masses can depend strongly on the U, and with the same U two codes differed by a quarter in one of our tests. Real carriers in such a crystal may hop as small polarons, which are left out.", "Coordinates of k are in the reciprocal axes of the conventional cell.", "The remaining notes are on the crystal's structure and ground state.", "In our tests on five chlorides and bromides, the gap in r²SCAN with a U was up to 1.5 eV too narrow.", "With spin–orbit coupling a gap in r²SCAN+U+rVV10 is usually too narrow, so it needn't be nearer the real one than the gap without.", "r²SCAN+U+rVV10 can choose the wrong magnetic order, or give one to a crystal that really has none."], "caution": "Some of these results are doubtful; see the notes after them.", "structure": {"cell": {"a": 12.499, "b": 8.796, "c": 5.969, "beta": 93.29}, "sites": [["Mn", "2a", 0, 0, 0], ["Ga", "4i", 0.19, 0, 0.6276], ["I", "4i", 0.3819, 0, 0.7497], ["Cl", "4i", 0.1735, 0, 0.256], ["Cl", "8j", 0.0938, 0.191, 0.7574]], "relaxed_in": "r²SCAN+U+rVV10 (U = 1.7 eV on Mn)", "starting_structure": "a calculated one from the Open Quantum Materials Database"}, "values": {"electron_mass_mₑ": 0.61, "electron_masses_by_direction_mₑ": {"at 17° from the normal to the bc plane": 0.36, "at 17° from c": 0.89, "along b": 0.98}, "electron_density_of_states_mass_mₑ": 0.42, "effective_density_of_conduction_states_at_300_K_per_cm3": 6.7e+18, "conduction_bottom_at": "Γ", "distance_to_the_next_conduction_band_of_its_spin_eV": 0.57, "distance_to_the_conduction_bottom_of_the_other_spin_eV": 0.17, "hole_mass_mₑ": 7.2, "hole_masses_by_direction_mₑ": {"at 3° from the normal to the ab plane": 3.8, "at 3° from a": 10, "along b": 18}, "hole_density_of_states_mass_mₑ": 8.3, "effective_density_of_valence_states_at_300_K_per_cm3": 6e+20, "valence_top_at": "zone-boundary point k = (0.5, 0.5, 0)", "distance_to_the_next_valence_band_of_its_spin_eV": 0.0, "distance_to_the_valence_top_of_the_other_spin_eV": 0.01}, "ground_state": {"method": "r²SCAN+U+rVV10", "program": "dft", "energy_above_hull_meV_per_atom": 5, "magnetic_order": "ferromagnetic", "kind_of_order_is_decided_in_this_method": false}, "notes_on_the_results": {"notes": ["The remaining notes are on the crystal's structure and ground state.", "The magnetic order is undecided, since the lowest states are too close to rank with confidence.", "The gap depends on the order: in r²SCAN+U+rVV10 and on the same k-points, another state, with opposed spins and no net moment, has a gap that is 0.09 eV wider."], "on_the_method": {"known_error": "We have no test on magnets or on bands as narrow as its holes', whose masses depend strongly on the functional and the U, and whose real carriers often hop as small polarons."}}, "run_times": {"this_property": ["r²SCAN+U+rVV10 single point with band energies, 6 runs (11 atoms, 144 k-points, spin-polarised): from 37 s (bands at 26 k-points) to 2.0 min (bands at 261 k-points) on 16 vCPUs (Intel Xeon), summing to 7.0 min.", "BoltzTraP2, band interpolation and Boltzmann transport (11 atoms, 10 bands, 588 irreducible k-points): 34 s on 4 vCPUs (AMD EPYC).", "Together these used 1.9 vCPU-hours."]}}